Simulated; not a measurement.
{"formula": "Rb2LiEuI6", "space_group": "Fm-3m", "property": "magnetic ordering temperature, exchange couplings and magnons", "method": {"name": "r²SCAN+U (U = 5.4 eV on Eu) linear response, with a classical Monte Carlo", "program": "The DFT code and UppASD 6.0.2"}, "notes": ["The spins are turned slightly, with all the electrons free to relax, and the energy is mapped on E = −Σ J e·e over pairs of unit vectors, so a positive J favours parallel spins.", "The Curie–Weiss temperature is much rougher than an ordering temperature, and can have the wrong sign where couplings compete.", "A coupling's neighbours are the number of such pairs that an atom of its first site has, on average.", "The values leave out spin–orbit coupling.", "The remaining notes are on the crystal's structure and ground state.", "r²SCAN can make the volume of a compound of divalent Eu 5% too small."], "caution": "Some of these results are doubtful; see the notes after them.", "values": {"curie_temperature_K": 8.4, "mean_field_temperature_K": 11, "curie_weiss_temperature_K": 11, "model_keeps_the_order": true, "magnon_bandwidth_meV": 1.7, "mean_spins_with_what_they_induce_μB": {"Eu": 6.09}, "chief_couplings": [{"pair": "Eu–Eu", "distance_Å": 8.41, "neighbours": 6, "J_meV": 0.43}, {"pair": "Eu–Eu", "distance_Å": 8.41, "neighbours": 6, "J_meV": 0.11}, {"pair": "Eu–Eu", "distance_Å": 14.57, "neighbours": 6, "J_meV": -0.04}, {"pair": "Eu–Eu", "distance_Å": 14.57, "neighbours": 18, "J_meV": 0.01}, {"pair": "Eu–Eu", "distance_Å": 16.83, "neighbours": 6, "J_meV": -0.06}, {"pair": "Eu–Eu", "distance_Å": 16.83, "neighbours": 6, "J_meV": 0.0}]}, "structure": {"cell": {"a": 11.899}, "sites": [["Rb", "8c", 0.25, 0.25, 0.25], ["Li", "4a", 0, 0, 0], ["Eu", "4b", 0.5, 0.5, 0.5], ["I", "24e", 0.2424, 0, 0]], "relaxed_in": "r²SCAN+rVV10", "starting_structure": "a guess, made by putting other elements into a known structure and scaling its cell"}, "ground_state": {"method": "r²SCAN+rVV10", "program": "dft", "energy_above_hull_meV_per_atom": 60, "magnetic_order": "ferromagnetic"}, "notes_on_the_results": {"notes": ["An oxide or a halide without a gap is often a false metal, whose couplings can be far from the real crystal's.", "Europium's couplings are weak, so they can be sensitive to the PAW data, to the U, and to the orbitals on which that acts, which here are orthogonalised pseudo-atomic ones.", "In this calculation it is a metal.", "All of one atom's couplings add up to: Eu +2.89 meV. The model fades them out between 12 and 24 Å, and each sum is of the faded ones, though the chief couplings are given whole. Pairs that the crystal's symmetry relates have different couplings in this order, which no Heisenberg model on a rigid lattice would give. One cause may be that the order strains the cell, so that the pairs' lengths differ from those listed by up to 0.18 Å. The couplings are therefore averaged for all but the magnons, and then add up to: Eu +2.90 meV.", "In the model this order is stable against every small turn, so no spiral, canting or other order lies lower.", "The magnons are from linear spin-wave theory without anisotropy, and the stiffness D of ħω = Dq² is 8.0 meV Å², the geometric mean of three principal values that run from 7.0 to 8.6. That is an exchange stiffness A of 0.05 pJ/m. But the long waves depend too much on distant couplings for that to be given as a value. The higher magnons would be broadened by the electrons' spin flips.", "The response is on a k-mesh of 216 points, with a smearing of 0.1 eV. The DFT code warned that another state, with a gap, may lie lower.", "A metal's distant couplings converge slowly. In our test on 142 metals of up to 16 atoms, by the force theorem, a k-mesh 1.5 times as fine, with the couplings faded out by 36 Å, changed the mean-field temperature by a median 1%. It changed those stiffnesses and magnon speeds that we would give as values by a median 3%, and one in ten by over 14%, and it reversed the order's stability against small turns in 9 of the metals.", "The remaining notes are on the crystal's structure and ground state.", "A distortion to a lower symmetry strains the crystal by up to 1.5%, which is averaged out in the structure that is given.", "r²SCAN puts europium's filled 4f states too high, which often closes a gap, and then makes its magnetic order unreliable. In that functional the crystal's electrons nearly fill whole bands, so the real one may well be a semiconductor.", "r²SCAN+rVV10 can choose the wrong magnetic order in a metal."]}, "run_times": {"this_property": ["r²SCAN+U single point (10 atoms, 50 k-points, spin-polarised, light settings): 94 s on 4 vCPUs (Intel Xeon).", "r²SCAN+U single point with exchange couplings (10 atoms, 6×6×6 k-mesh, spin-polarised): 11 min on 8 vCPUs (Intel Xeon).", "UppASD, classical Heisenberg Monte Carlo temperature scan with the model's ground state and spin waves (1 spin and 70 couplings per cell, supercells of some thousands of spins): 95 s on 2 vCPUs (AMD EPYC).", "Together these used 97 vCPU-minutes."]}}